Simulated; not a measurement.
{"formula": "SrGeSeO6", "space_group": "P312", "property": "elastic stiffness", "method": {"name": "r²SCAN, from the stresses under strains of about 1% with the atoms relaxed, at 0 K", "program": "our DFT code", "known_error": "In our tests of r²SCAN on semiconductors and insulators without moments, the bulk modulus was typically 6% from the measured one (167 crystals), and the shear modulus 4%, mostly too high (57)."}, "notes": ["The constants are the independent ones, in Voigt's notation, with x along a and y in the plane of a and b.", "The first three moduli are a polycrystal's, as Hill's means of Reuss's and Voigt's bounds, and they give the sound speeds and the Debye temperature. The hydrostatic bulk modulus is a single crystal's, in the limit of zero pressure. The minimum conductivity is Cahill's estimate of what vibrations alone would carry in the same solid fully disordered, at high temperature, and isn't the crystal's.", "An elastically stable crystal can still have unstable vibrations.", "The remaining notes are on the crystal's structure and ground state.", "The gap in r²SCAN is typically 20 to 30% too narrow, by our tests."], "structure": {"cell": {"a": 4.903, "c": 5.443}, "sites": [["Sr", "1a", 0, 0, 0], ["Ge", "1d", "1/3", "2/3", 0.5], ["Se", "1f", "2/3", "1/3", 0.5], ["O", "6l", 0.3882, 0.013, 0.6908]], "relaxed_in": "r²SCAN", "starting_structure": "a calculated one from the Open Quantum Materials Database"}, "values": {"bulk_modulus_GPa": 121, "shear_modulus_GPa": 62.0, "young_modulus_GPa": 159, "poisson_ratio": 0.28, "elastically_stable": true, "elastic_constants_GPa": {"C11": 279, "C12": 111, "C13": 57.4, "C33": 151, "C44": 48.3, "C15": -23.2}, "density_g_per_cm3": 4.91, "hydrostatic_bulk_modulus_GPa": 113, "bulk_modulus_bounds_GPa": [113, 129], "shear_modulus_bounds_GPa": [55.7, 68.4], "universal_anisotropy_index": 1.3, "bulk_over_shear_modulus": 1.95, "young_moduli_along_x_y_z_GPa": [206, 206, 134], "linear_compressibilities_along_x_y_z_per_TPa": [1.79, 1.79, 5.26], "longitudinal_sound_speed_km_per_s": 6.44, "transverse_sound_speed_km_per_s": 3.55, "mean_sound_speed_km_per_s": 3.96, "debye_temperature_K": 507, "minimum_lattice_thermal_conductivity_W_per_m_K": 1.4}, "ground_state": {"method": "r²SCAN", "program": "our DFT code", "energy_above_hull_meV_per_atom": 112, "magnetic_order": "none"}, "repeats": [{"of": "small strains", "report": ["VASP relaxed and strained the crystal again, in r²SCAN.", "Elastic constants in GPa (atoms relaxed under strains of about 1%, x along a and y in the plane of a and b): C₁₁ = 280, C₁₂ = 111, C₁₃ = 57.4, C₃₃ = 152, C₄₄ = 48.1, C₁₅ = −23.2.", "A polycrystal, by Hill's mean: bulk modulus 121 GPa, shear modulus 62.1 GPa, Young's modulus 159 GPa, Poisson's ratio 0.28."], "run_times": {"this_calculation": ["The learned potential PET-OMat, finite-difference Hessian to precondition DFT's relaxation, 5 runs (9 atoms): 9 to 11 s each on 4 vCPUs (AMD EPYC), summing to 48 s."]}}], "run_times": {"this_property": ["Our DFT code, r²SCAN relaxation in a fixed cell for the elastic constants, 4 runs (9 atoms, 6×6×6 k-mesh): from 9 s (6 steps) to 15 s (5 steps) on 16 vCPUs (AMD EPYC), summing to 48 s.", "Our DFT code, r²SCAN relaxation in a fixed cell for the elastic constants (9 atoms, 6×6×6 k-mesh, 1 step): 14 s on 4 vCPUs (AMD EPYC).", "Together these used 14 vCPU-minutes."]}}